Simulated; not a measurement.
{"material": "amorphous Y₀.₈Al₀.₂O₁.₅ on GaAs", "family": "amorphous insulators on silicon, germanium and other cubic channels", "design": {"channel": "GaAs", "host": "Y", "guest": "Al", "share": 0.2, "nitrogen": 0}, "what": "one periodic stack of amorphous Y₀.₈Al₀.₂O₁.₅ and GaAs(001), with two interfaces", "formula": "Al10Ga48Y40As40O87", "method": "A stack is periodic, with two abrupt interfaces on GaAs(001), and has no native oxide, interlayer, hydrogen or fixed charge. Both of the channel's faces end in Ga. The insulator has just enough extra anions to take the electrons of the faces' cut bonds. The insulator was melted and quenched between the faces by the learned potential PET-MAD, with every mass set to 25 u, under restraints that keep the channel whole, its back bonds free of anions, the anions apart and the film unpolarised. Then r²SCAN relaxed it for up to about eight steps at one k-point, with the channel's inner planes held, and lined up the two sides by the potentials at their atoms. The insulator's edges are medians over 6 cells of the glass alone, which PET-MAD quenched and r²SCAN relaxed. They are from PBE0 with 1/ε∞ of exact exchange, in one snapshot of PET-MAD's zero-point and 300 K vibrations. The channel's edges are HSE06's at r²SCAN's lattice, with the valence edge raised as spin–orbit coupling raises r²SCAN's. The code is our DFT code, but for the channel's lattice and spin–orbit shift and the glass's ε∞, which are VASP's.", "check_against_measurements": {"summary": "This method failed its check, against internal photoemission from one group on 12 channels and photoemission from seven groups on silicon. Between channels, a change in the insulator's conduction edge over the channel's valence edge was 0.68 eV off (root mean square), where 0.5 was allowed and predicting no change gives 0.70. A change of insulator was 0.69 eV off for electrons, against 0.64, and 0.87 for holes, against 0.92. Without silica, both were about twice as far off as predicting no change. Against internal photoemission, the conduction edges of insulators other than silica lay 0.5 eV too low on silicon, on average, and 0.5 eV too high on germanium. Barriers for holes were 0.7 eV too high on average, and Al₂O₃'s and HfO₂'s on silicon 0.9 to 2.3 eV too high. Nine of the alloy channels weren't compared, SiGe among them. The channel's gap, which the barrier for electrons subtracts, is unchecked, as are the density, the permittivity and the bonds.", "properties": {}}, "caveats": ["The potential feels no long-range field, and it sets where the ions near the interface end up, and so the interface's dipole. Melting eight pairs again in r²SCAN moved their mean barriers by up to 0.7 eV, and the standard errors leave that out.", "A stack has a gap if r²SCAN gives it over 0.3 eV at its one k-point. The others are averaged in, and the mean is unsound if they are the majority.", "By our own rule, a cell is partly crystallised if its cations' strongest Bragg peak is over half a perfect crystal's. Glassy ones have 0.15 to 0.4 of it, and some lie between.", "The hybrid's gaps of these glasses can miss those of real films by about 2 eV either way. Silica's is 9.9 eV against a measured 8.9 (Afanas'ev and Stesmans, 2000)."], "this_stack": {"electron_barrier_ev": 2.489, "hole_barrier_ev": 2.373, "r2scan_gap_at_one_k_point_ev": 1.753}, "mean_of_all_stacks": {"electron_barrier_ev": 2.0, "hole_barrier_ev": 2.864, "percent_with_a_gap": 100.0}, "partly_crystallised": false, "strongest_bragg_peak_of_the_cations": 0.303, "mean_atom_of_the_channel_faces": {"bonds_to_insulator_anions": 1.938, "bonds_to_insulator_cations": 0.0, "bonds_along_the_face": 0.0, "share_with_under_four_bonds": 0.062}, "largest_force_left_ev_angstrom": 0.108, "quench_ps": 13.8, "structure_from_learned_potential": {"lattice_angstrom": [[11.336, 0.0, 0.0], [0.0, 11.336, 0.0], [0.0, 0.0, 31.599]], "sites_fractional": [["Ga", 0.0045, 0.9797, 0.4466], ["Ga", 0.2498, 0.2858, 0.444], ["Ga", 0.9674, 0.4841, 0.4522], ["Ga", 0.2598, 0.7439, 0.4471], ["Ga", 0.4509, 0.978, 0.4551], ["Ga", 0.7601, 0.2624, 0.4487], ["Ga", 0.497, 0.4835, 0.4542], ["Ga", 0.7846, 0.7768, 0.4544], ["As", 0.1121, 0.3919, 0.4018], ["As", 0.3636, 0.1275, 0.4055], ["As", 0.1313, 0.8655, 0.4006], ["As", 0.3903, 0.6216, 0.4063], ["As", 0.6206, 0.369, 0.4035], ["As", 0.8801, 0.1229, 0.4074], ["As", 0.6232, 0.8834, 0.414], ["As", 0.8703, 0.6293, 0.4051], ["Ga", 0.9988, 0.2487, 0.3591], ["Ga", 0.2473, 0.9993, 0.358], ["Ga", 0.9988, 0.7469, 0.3584], ["Ga", 0.2545, 0.5066, 0.3592], ["Ga", 0.496, 0.2462, 0.3588], ["Ga", 0.748, 0.0022, 0.362], ["Ga", 0.5085, 0.7539, 0.3618], ["Ga", 0.7473, 0.5004, 0.3598], ["As", 0.125, 0.125, 0.3139], ["As", 0.375, 0.375, 0.3139], ["As", 0.125, 0.625, 0.3139], ["As", 0.375, 0.875, 0.3139], ["As", 0.625, 0.125, 0.3139], ["As", 0.875, 0.375, 0.3139], ["As", 0.625, 0.625, 0.3139], ["As", 0.875, 0.875, 0.3139], ["Ga", 0.0, 0.0, 0.2691], ["Ga", 0.25, 0.25, 0.2691], ["Ga", 0.0, 0.5, 0.2691], ["Ga", 0.25, 0.75, 0.2691], ["Ga", 0.5, 0.0, 0.2691], ["Ga", 0.75, 0.25, 0.2691], ["Ga", 0.5, 0.5, 0.2691], ["Ga", 0.75, 0.75, 0.2691], ["As", 0.125, 0.375, 0.2242], ["As", 0.375, 0.125, 0.2242], ["As", 0.125, 0.875, 0.2242], ["As", 0.375, 0.625, 0.2242], ["As", 0.625, 0.375, 0.2242], ["As", 0.875, 0.125, 0.2242], ["As", 0.625, 0.875, 0.2242], ["As", 0.875, 0.625, 0.2242], ["Ga", 0.0, 0.25, 0.1794], ["Ga", 0.25, 0.0, 0.1794], ["Ga", 0.0, 0.75, 0.1794], ["Ga", 0.25, 0.5, 0.1794], ["Ga", 0.5, 0.25, 0.1794], ["Ga", 0.75, 0.0, 0.1794], ["Ga", 0.5, 0.75, 0.1794], ["Ga", 0.75, 0.5, 0.1794], ["As", 0.125, 0.125, 0.1345], ["As", 0.375, 0.375, 0.1345], ["As", 0.125, 0.625, 0.1345], ["As", 0.375, 0.875, 0.1345], ["As", 0.625, 0.125, 0.1345], ["As", 0.875, 0.375, 0.1345], ["As", 0.625, 0.625, 0.1345], ["As", 0.875, 0.875, 0.1345], ["Ga", 0.9982, 0.0042, 0.0907], ["Ga", 0.2479, 0.2533, 0.089], ["Ga", 0.999, 0.5032, 0.0898], ["Ga", 0.2505, 0.7498, 0.0881], ["Ga", 0.498, 0.0048, 0.0905], ["Ga", 0.7466, 0.2534, 0.0874], ["Ga", 0.4991, 0.5042, 0.0876], ["Ga", 0.7545, 0.7475, 0.0903], ["As", 0.1201, 0.3813, 0.0449], ["As", 0.3854, 0.1385, 0.0446], ["As", 0.1236, 0.8841, 0.0449], ["As", 0.3698, 0.6255, 0.0399], ["As", 0.6395, 0.3956, 0.0398], ["As", 0.8782, 0.1285, 0.0416], ["As", 0.6199, 0.8718, 0.0483], ["As", 0.8922, 0.6388, 0.0433], ["Ga", 0.0187, 0.2448, 0.9974], ["Ga", 0.2355, 0.0278, 0.0056], ["Ga", 0.9936, 0.7849, 0.9933], ["Ga", 0.2456, 0.4926, 0.9949], ["Ga", 0.4845, 0.3013, 0.0007], ["Ga", 0.7818, 0.9575, 0.0117], ["Ga", 0.5166, 0.7365, 0.9996], ["Ga", 0.7575, 0.5462, 0.9943], ["Y", 0.354, 0.7411, 0.5846], ["Y", 0.4226, 0.8582, 0.7456], ["Al", 0.5378, 0.3404, 0.6908], ["O", 0.1576, 0.875, 0.8127], ["Y", 0.2816, 0.2536, 0.5979], ["O", 0.8421, 0.9662, 0.5828], ["O", 0.7305, 0.628, 0.6915], ["O", 0.916, 0.4038, 0.8573], ["O", 0.2468, 0.8232, 0.8915], ["O", 0.5975, 0.3754, 0.8802], ["O", 0.4603, 0.5624, 0.8029], ["O", 0.2691, 0.3989, 0.6725], ["Y", 0.8625, 0.2382, 0.703], ["Al", 0.8746, 0.0874, 0.785], ["Y", 0.048, 0.3376, 0.7797], ["Al", 0.2352, 0.2671, 0.8504], ["Y", 0.0958, 0.8437, 0.7446], ["O", 0.1642, 0.8002, 0.5557], ["O", 0.3352, 0.3806, 0.8437], ["O", 0.9597, 0.2961, 0.9469], ["Y", 0.9326, 0.5888, 0.7114], ["O", 0.0497, 0.0025, 0.8954], ["Y", 0.5898, 0.1274, 0.7473], ["O", 0.6606, 0.1067, 0.6062], ["Y", 0.4374, 0.9083, 0.9005], ["O", 0.5114, 0.226, 0.9503], ["O", 0.7397, 0.5237, 0.7992], ["O", 0.0967, 0.207, 0.8303], ["Y", 0.7985, 0.8564, 0.724], ["O", 0.0906, 0.5862, 0.6706], ["O", 0.0953, 0.7906, 0.9472], ["O", 0.6356, 0.8001, 0.7592], ["Y", 0.2993, 0.2071, 0.9394], ["O", 0.6829, 0.2051, 0.4968], ["Al", 0.1791, 0.6725, 0.9115], ["Y", 0.5036, 0.0096, 0.6185], ["O", 0.8655, 0.2441, 0.7814], ["O", 0.1027, 0.0445, 0.4869], ["O", 0.1835, 0.1246, 0.5593], ["O", 0.3065, 0.6144, 0.8848], ["O", 0.0599, 0.634, 0.8747], ["O", 0.919, 0.8613, 0.4739], ["O", 0.1552, 0.5561, 0.952], ["Y", 0.7728, 0.1949, 0.5578], ["O", 0.5291, 0.106, 0.8807], ["O", 0.1677, 0.281, 0.9012], ["O", 0.7219, 0.8973, 0.6602], ["O", 0.3457, 0.8615, 0.4751], ["O", 0.9618, 0.7804, 0.6945], ["Y", 0.0204, 0.0849, 0.6052], ["O", 0.8378, 0.566, 0.9433], ["O", 0.6741, 0.2752, 0.7078], ["O", 0.593, 0.6764, 0.8782], ["O", 0.1685, 0.4133, 0.5834], ["Al", 0.7722, 0.0162, 0.6292], ["Y", 0.6002, 0.5946, 0.7525], ["O", 0.766, 0.7067, 0.5069], ["O", 0.8497, 0.041, 0.8387], ["O", 0.2406, 0.2681, 0.7709], ["O", 0.8706, 0.1232, 0.6486], ["O", 0.6233, 0.028, 0.8138], ["O", 0.8523, 0.8573, 0.9745], ["O", 0.0862, 0.938, 0.6384], ["O", 0.4399, 0.3064, 0.5624], ["O", 0.5501, 0.2458, 0.8021], ["Y", 0.2654, 0.9528, 0.6569], ["O", 0.4689, 0.6926, 0.7121], ["O", 0.0048, 0.5224, 0.7702], ["O", 0.3228, 0.1341, 0.849], ["O", 0.8919, 0.4218, 0.672], ["Y", 0.7366, 0.4746, 0.6361], ["Y", 0.0166, 0.7302, 0.5184], ["Y", 0.7481, 0.7865, 0.5708], ["Y", 0.5773, 0.7431, 0.6586], ["O", 0.9257, 0.7076, 0.5805], ["O", 0.3693, 0.3801, 0.47], ["Y", 0.9799, 0.1864, 0.8873], ["Y", 0.3159, 0.5972, 0.6838], ["Y", 0.7754, 0.5087, 0.5251], ["O", 0.8281, 0.7593, 0.8597], ["O", 0.1633, 0.2931, 0.4945], ["O", 0.278, 0.9994, 0.9462], ["O", 0.2616, 0.74, 0.7516], ["Al", 0.6977, 0.0504, 0.8634], ["O", 0.0503, 0.2866, 0.7155], ["O", 0.4457, 0.2364, 0.7169], ["O", 0.3545, 0.1272, 0.6442], ["O", 0.6607, 0.9163, 0.8896], ["O", 0.5594, 0.8276, 0.5943], ["O", 0.842, 0.3889, 0.4707], ["O", 0.7418, 0.189, 0.8874], ["Y", 0.7217, 0.7412, 0.9218], ["O", 0.4671, 0.9169, 0.6799], ["O", 0.4426, 0.618, 0.6292], ["Y", 0.2838, 0.7268, 0.8263], ["Y", 0.6358, 0.8096, 0.8296], ["O", 0.6357, 0.6428, 0.9784], ["Y", 0.211, 0.0636, 0.7934], ["O", 0.4961, 0.4588, 0.7236], ["Al", 0.1578, 0.9189, 0.9211], ["O", 0.5653, 0.3954, 0.6399], ["O", 0.0083, 0.0136, 0.7762], ["Y", 0.494, 0.2497, 0.503], ["O", 0.2534, 0.7557, 0.6453], ["Al", 0.0889, 0.1749, 0.5177], ["Y", 0.0575, 0.753, 0.6295], ["O", 0.3464, 0.3711, 0.9771], ["Y", 0.5025, 0.4885, 0.5778], ["O", 0.4985, 0.8253, 0.9533], ["Al", 0.5955, 0.2361, 0.9039], ["O", 0.2239, 0.9954, 0.7247], ["O", 0.773, 0.3775, 0.5754], ["O", 0.418, 0.0462, 0.7779], ["O", 0.7833, 0.049, 0.7409], ["O", 0.9571, 0.1838, 0.545], ["Y", 0.9734, 0.8856, 0.8404], ["O", 0.986, 0.5352, 0.5082], ["O", 0.4305, 0.0675, 0.504], ["Y", 0.4094, 0.3682, 0.7788], ["O", 0.1693, 0.6522, 0.4811], ["Y", 0.2502, 0.2208, 0.7008], ["Y", 0.9097, 0.6041, 0.8239], ["Y", 0.0842, 0.4029, 0.6476], ["Al", 0.4771, 0.1117, 0.8265], ["Y", 0.9918, 0.4762, 0.9181], ["O", 0.4387, 0.8379, 0.8301], ["O", 0.6806, 0.6002, 0.5865], ["O", 0.5814, 0.4674, 0.5048], ["Y", 0.7379, 0.3518, 0.8303], ["O", 0.3568, 0.5783, 0.5462], ["O", 0.1268, 0.2107, 0.6402], ["O", 0.346, 0.9391, 0.5883], ["Y", 0.205, 0.4844, 0.5211], ["Y", 0.4682, 0.5245, 0.8702], ["O", 0.1494, 0.1545, 0.9829], ["O", 0.9265, 0.7706, 0.7792], ["Y", 0.2585, 0.9651, 0.5285]]}, "structure_after_r2scan": {"lattice_angstrom": [[11.336, 0.0, 0.0], [0.0, 11.336, 0.0], [0.0, 0.0, 31.599]], "sites_fractional": [["Ga", 0.0016, 0.9725, 0.4463], ["Ga", 0.2488, 0.2774, 0.4437], ["Ga", 0.9663, 0.4782, 0.4517], ["Ga", 0.2564, 0.7371, 0.4464], ["Ga", 0.4486, 0.9711, 0.455], ["Ga", 0.7572, 0.2571, 0.4486], ["Ga", 0.4941, 0.4771, 0.4546], ["Ga", 0.782, 0.7694, 0.4541], ["As", 0.1128, 0.3875, 0.4019], ["As", 0.3637, 0.1224, 0.4053], ["As", 0.1299, 0.8616, 0.4001], ["As", 0.3898, 0.617, 0.4061], ["As", 0.6191, 0.3661, 0.4032], ["As", 0.8795, 0.1194, 0.4074], ["As", 0.6223, 0.8794, 0.4139], ["As", 0.8696, 0.6248, 0.4046], ["Ga", 0.9977, 0.2469, 0.3594], ["Ga", 0.2456, 0.9972, 0.358], ["Ga", 0.9965, 0.7443, 0.3583], ["Ga", 0.2529, 0.5043, 0.3594], ["Ga", 0.4944, 0.244, 0.3589], ["Ga", 0.7465, 1.0, 0.3622], ["Ga", 0.5072, 0.7521, 0.362], ["Ga", 0.7455, 0.4977, 0.3598], ["As", 0.125, 0.125, 0.3139], ["As", 0.375, 0.375, 0.3139], ["As", 0.125, 0.625, 0.3139], ["As", 0.375, 0.875, 0.3139], ["As", 0.625, 0.125, 0.3139], ["As", 0.875, 0.375, 0.3139], ["As", 0.625, 0.625, 0.3139], ["As", 0.875, 0.875, 0.3139], ["Ga", 0.0, 0.0, 0.2691], ["Ga", 0.25, 0.25, 0.2691], ["Ga", 0.0, 0.5, 0.2691], ["Ga", 0.25, 0.75, 0.2691], ["Ga", 0.5, 0.0, 0.2691], ["Ga", 0.75, 0.25, 0.2691], ["Ga", 0.5, 0.5, 0.2691], ["Ga", 0.75, 0.75, 0.2691], ["As", 0.125, 0.375, 0.2242], ["As", 0.375, 0.125, 0.2242], ["As", 0.125, 0.875, 0.2242], ["As", 0.375, 0.625, 0.2242], ["As", 0.625, 0.375, 0.2242], ["As", 0.875, 0.125, 0.2242], ["As", 0.625, 0.875, 0.2242], ["As", 0.875, 0.625, 0.2242], ["Ga", 0.0, 0.25, 0.1794], ["Ga", 0.25, 0.0, 0.1794], ["Ga", 0.0, 0.75, 0.1794], ["Ga", 0.25, 0.5, 0.1794], ["Ga", 0.5, 0.25, 0.1794], ["Ga", 0.75, 0.0, 0.1794], ["Ga", 0.5, 0.75, 0.1794], ["Ga", 0.75, 0.5, 0.1794], ["As", 0.125, 0.125, 0.1345], ["As", 0.375, 0.375, 0.1345], ["As", 0.125, 0.625, 0.1345], ["As", 0.375, 0.875, 0.1345], ["As", 0.625, 0.125, 0.1345], ["As", 0.875, 0.375, 0.1345], ["As", 0.625, 0.625, 0.1345], ["As", 0.875, 0.875, 0.1345], ["Ga", 0.9999, 0.0013, 0.0902], ["Ga", 0.2495, 0.2502, 0.0887], ["Ga", 0.0007, 0.5008, 0.0895], ["Ga", 0.2515, 0.7471, 0.088], ["Ga", 0.5003, 0.0024, 0.0902], ["Ga", 0.7482, 0.2502, 0.0873], ["Ga", 0.5001, 0.5017, 0.0872], ["Ga", 0.7551, 0.7466, 0.09], ["As", 0.1189, 0.3742, 0.0445], ["As", 0.3845, 0.1316, 0.0441], ["As", 0.1215, 0.876, 0.0445], ["As", 0.3682, 0.6197, 0.0396], ["As", 0.6384, 0.3885, 0.0398], ["As", 0.8772, 0.1223, 0.0413], ["As", 0.6185, 0.867, 0.0475], ["As", 0.8903, 0.634, 0.0432], ["Ga", 0.0193, 0.2345, 0.9968], ["Ga", 0.2355, 0.0169, 0.0053], ["Ga", 0.9907, 0.7758, 0.9924], ["Ga", 0.2461, 0.4816, 0.9945], ["Ga", 0.4858, 0.2901, 0.0], ["Ga", 0.7804, 0.9517, 0.0104], ["Ga", 0.5169, 0.7286, 0.9993], ["Ga", 0.7557, 0.5367, 0.9948], ["Y", 0.3483, 0.7262, 0.5848], ["Y", 0.4093, 0.8423, 0.7447], ["Al", 0.5333, 0.3265, 0.6897], ["O", 0.1552, 0.853, 0.812], ["Y", 0.2779, 0.2428, 0.5972], ["O", 0.8418, 0.9484, 0.5834], ["O", 0.7246, 0.6064, 0.6904], ["O", 0.9136, 0.3906, 0.8569], ["O", 0.2478, 0.8058, 0.8918], ["O", 0.5985, 0.357, 0.8786], ["O", 0.4609, 0.5377, 0.8022], ["O", 0.2657, 0.382, 0.6679], ["Y", 0.8596, 0.2225, 0.7027], ["Al", 0.8755, 0.0693, 0.7839], ["Y", 0.0482, 0.3202, 0.7792], ["Al", 0.2354, 0.2415, 0.8501], ["Y", 0.0947, 0.8134, 0.7448], ["O", 0.1605, 0.7893, 0.5549], ["O", 0.3343, 0.3562, 0.8435], ["O", 0.9605, 0.2814, 0.9457], ["Y", 0.9263, 0.567, 0.7107], ["O", 0.0493, 0.9842, 0.8948], ["Y", 0.5862, 0.1096, 0.745], ["O", 0.659, 0.088, 0.6052], ["Y", 0.4367, 0.8935, 0.8988], ["O", 0.5133, 0.2138, 0.9497], ["O", 0.7395, 0.5043, 0.7967], ["O", 0.0959, 0.1866, 0.8293], ["Y", 0.799, 0.841, 0.725], ["O", 0.0838, 0.5679, 0.6696], ["O", 0.0948, 0.7761, 0.9473], ["O", 0.6407, 0.7767, 0.7585], ["Y", 0.3008, 0.1942, 0.9406], ["O", 0.6808, 0.1969, 0.4962], ["Al", 0.1782, 0.656, 0.9109], ["Y", 0.4994, 0.9959, 0.6179], ["O", 0.867, 0.2263, 0.7812], ["O", 0.1007, 0.0328, 0.4868], ["O", 0.1809, 0.1111, 0.5591], ["O", 0.3045, 0.5953, 0.8838], ["O", 0.058, 0.6195, 0.8743], ["O", 0.9153, 0.8542, 0.4729], ["O", 0.1536, 0.5407, 0.9514], ["Y", 0.7704, 0.1795, 0.5574], ["O", 0.5269, 0.0897, 0.8793], ["O", 0.1688, 0.2551, 0.9007], ["O", 0.7218, 0.8824, 0.6611], ["O", 0.3443, 0.8541, 0.4738], ["O", 0.957, 0.7586, 0.6944], ["Y", 0.0173, 0.0678, 0.6047], ["O", 0.8358, 0.5531, 0.9439], ["O", 0.6705, 0.2639, 0.7075], ["O", 0.5885, 0.658, 0.8773], ["O", 0.1614, 0.3974, 0.5809], ["Al", 0.7706, 0.9999, 0.6292], ["Y", 0.5968, 0.5763, 0.7509], ["O", 0.7639, 0.697, 0.5062], ["O", 0.8468, 0.0186, 0.8367], ["O", 0.238, 0.2495, 0.7687], ["O", 0.8668, 0.1106, 0.6474], ["O", 0.6191, 0.0079, 0.8123], ["O", 0.8505, 0.8503, 0.9739], ["O", 0.0815, 0.9223, 0.6394], ["O", 0.435, 0.2954, 0.5612], ["O", 0.5483, 0.2267, 0.8004], ["Y", 0.2619, 0.9361, 0.6562], ["O", 0.4659, 0.6795, 0.7119], ["O", 0.0025, 0.5042, 0.7695], ["O", 0.3217, 0.1087, 0.8463], ["O", 0.887, 0.4041, 0.6703], ["Y", 0.7313, 0.4572, 0.6351], ["Y", 0.013, 0.721, 0.5177], ["Y", 0.7448, 0.7724, 0.5707], ["Y", 0.5752, 0.7311, 0.6589], ["O", 0.9229, 0.691, 0.5798], ["O", 0.3665, 0.374, 0.4696], ["Y", 0.9816, 0.1678, 0.887], ["Y", 0.3165, 0.5786, 0.684], ["Y", 0.7753, 0.4979, 0.5253], ["O", 0.8245, 0.74, 0.8593], ["O", 0.1613, 0.2803, 0.4938], ["O", 0.2771, 0.9859, 0.9462], ["O", 0.2565, 0.706, 0.7523], ["Al", 0.6954, 0.0313, 0.8614], ["O", 0.0471, 0.2737, 0.7144], ["O", 0.443, 0.2207, 0.7153], ["O", 0.3483, 0.1118, 0.6432], ["O", 0.6558, 0.8978, 0.8876], ["O", 0.5592, 0.8143, 0.5945], ["O", 0.84, 0.3837, 0.4694], ["O", 0.7411, 0.1685, 0.886], ["Y", 0.7158, 0.7266, 0.9208], ["O", 0.4645, 0.9024, 0.6789], ["O", 0.4406, 0.6044, 0.6288], ["Y", 0.2805, 0.7056, 0.826], ["Y", 0.6324, 0.79, 0.8282], ["O", 0.6341, 0.6322, 0.9788], ["Y", 0.2081, 0.0409, 0.7915], ["O", 0.4833, 0.4453, 0.7211], ["Al", 0.1586, 0.9029, 0.9209], ["O", 0.5596, 0.3793, 0.6385], ["O", 0.0078, 0.9941, 0.7737], ["Y", 0.4913, 0.2411, 0.502], ["O", 0.2484, 0.739, 0.6458], ["Al", 0.087, 0.1627, 0.5177], ["Y", 0.0518, 0.7367, 0.6301], ["O", 0.3489, 0.3623, 0.9765], ["Y", 0.4992, 0.4771, 0.5768], ["O", 0.5005, 0.8135, 0.952], ["Al", 0.5956, 0.2181, 0.9026], ["O", 0.2312, 0.9517, 0.7261], ["O", 0.7701, 0.3623, 0.5744], ["O", 0.4162, 0.0298, 0.7753], ["O", 0.7815, 0.0351, 0.7401], ["O", 0.9542, 0.1689, 0.5446], ["Y", 0.971, 0.8647, 0.8402], ["O", 0.9855, 0.5256, 0.5079], ["O", 0.429, 0.0585, 0.5042], ["Y", 0.4073, 0.349, 0.7783], ["O", 0.1655, 0.6444, 0.4797], ["Y", 0.2471, 0.2124, 0.6983], ["Y", 0.9066, 0.5855, 0.8234], ["Y", 0.0769, 0.3882, 0.6446], ["Al", 0.4758, 0.0916, 0.8243], ["Y", 0.9876, 0.4631, 0.9179], ["O", 0.4346, 0.8188, 0.8269], ["O", 0.6786, 0.585, 0.5857], ["O", 0.5792, 0.458, 0.5048], ["Y", 0.7381, 0.3344, 0.829], ["O", 0.3515, 0.5658, 0.5458], ["O", 0.1218, 0.1961, 0.6392], ["O", 0.3431, 0.9223, 0.5878], ["Y", 0.2004, 0.4731, 0.5196], ["Y", 0.4668, 0.5041, 0.8695], ["O", 0.1506, 0.1448, 0.9838], ["O", 0.925, 0.7518, 0.7798], ["Y", 0.2559, 0.9528, 0.5282]]}, "definitions": "The barrier for holes is the channel's valence edge less the insulator's, and that for electrons is the insulator's conduction edge less the channel's. By our own rule, the glass's valence edge passes over one filled level for every 20 anions, which in oxides usually puts it 0.2 to 0.7 eV under the highest, and with nitrogen can put it further. Its conduction edge passes over up to as many empty levels that are spread over fewer than ten atoms.", "run_times": ["r²SCAN and HSE06 on the channel's crystal in our DFT code (8 atoms): 46 s on 16 vCPUs (Intel Xeon).", "melt, quench and vibrations of the glass with PET-MAD, 6 runs (100 atoms): 1,628 to 1,835 s each on 4 vCPUs (AMD EPYC, Intel Xeon).", "r²SCAN relaxation of the glass in our DFT code, 6 runs (100 atoms): 88 to 340 s each on 16 vCPUs (AMD EPYC, Intel Xeon).", "levels of the glass in our DFT code, once with HSE06 and twice with dielectric-dependent PBE0, 6 runs (100 atoms): 212 to 380 s each on 16 vCPUs (AMD EPYC, Intel Xeon).", "melt and quench of the insulator on the channel with PET-MAD, 10 runs (225 atoms): 539 to 1,290 s each on 16 vCPUs (AMD EPYC, Intel Xeon).", "r²SCAN relaxation of the stack in our DFT code, 10 runs (225 atoms): 206 to 502 s each on 16 vCPUs (AMD EPYC, Intel Xeon)."]}